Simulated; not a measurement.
{"formula": "BaYAgTe3", "space_group": "Cmcm", "property": "Seebeck coefficient against doping and temperature", "of": {"carriers": "electrons"}, "method": {"name": "Boltzmann equation at a constant relaxation time, on HSE06's bands with spin–orbit coupling, as our own script fitted them to its levels and r²SCAN's", "program": "The DFT code and BoltzTraP2 26.3.1", "known_error": "In our tests on 16 doped crystals with gaps under 1 eV in r²SCAN, it missed 66 measured coefficients by 20 μV/K in the median, and nine in ten by under 70. Our checks add no k-points between the lines that a note describes, so a value can occasionally be off by several times what they show, above all where many bands cross near an edge, as in a supercell."}, "notes": ["Each mass is that of one parabolic band with as many electrons and the same conductivity or Seebeck coefficient.", "The values without an axis are for grains of all orientations side by side.", "While one sign of carrier conducts, the coefficient depends on how the relaxation time changes with energy, and not on its length. The second set of values has scattering in proportion to the density of states, which in doped crystals missed measurements by more, nearly always falling short, and sometimes had the wrong sign.", "The highest power factor is sought among the dopings of 10¹⁷ to 10²¹ per cm³ that give the coefficient the carriers' own sign, and leave the Fermi level within 0.5 eV of the gap.", "Doping only moves the Fermi level in the static crystal's bands, which is crude at 10²¹ per cm³. Phonon drag and polarons are left out, and whether the crystal can be so doped or so heated isn't calculated.", "The remaining notes are on the crystal's structure and ground state.", "r²SCAN+rVV10 puts Cu's and Ag's filled d levels too high, so such a compound's gap is typically 0.6 to 1.1 eV too narrow, and can close.", "With spin–orbit coupling a gap in r²SCAN+rVV10 is usually too narrow, so it needn't be nearer the real one than the gap without."], "values": {"net_doping_per_cm3": [1e+18, 1e+19, 1e+20, 1e+21], "seebeck_coefficient_microvolt_per_K": {"300 K": [-431, -238, -83, -22], "600 K": [-522, -326, -147, -43], "900 K": [-574, -381, -194, -61]}, "seebeck_coefficient_with_scattering_by_density_of_states_microvolt_per_K": {"300 K": [-386, -196, -54, -3], "600 K": [-472, -277, -103, -12], "900 K": [-517, -325, -141, -22]}, "seebeck_coefficient_by_axis_microvolt_per_K": {"a": {"300 K": [-431, -238, -84, -28], "600 K": [-524, -328, -150, -52], "900 K": [-580, -386, -200, -72]}, "b": {"300 K": [-435, -242, -86, -5], "600 K": [-525, -329, -147, -15], "900 K": [-570, -377, -186, -27]}, "c": {"300 K": [-426, -233, -78, -14], "600 K": [-513, -317, -136, -27], "900 K": [-555, -367, -179, -45]}}, "conductivity_over_relaxation_time_1e18_per_ohm_m_s": {"300 K": [0.052, 0.52, 5.0, 39], "600 K": [0.05, 0.5, 4.9, 38], "900 K": [0.049, 0.48, 4.7, 37]}, "conductivity_over_relaxation_time_by_axis_1e18_per_ohm_m_s": {"a": {"300 K": [0.093, 0.93, 9.0, 81], "600 K": [0.091, 0.91, 8.9, 80], "900 K": [0.089, 0.88, 8.7, 79]}, "b": {"300 K": [0.034, 0.34, 3.4, 21], "600 K": [0.034, 0.34, 3.3, 20], "900 K": [0.033, 0.32, 3.2, 19]}, "c": {"300 K": [0.029, 0.29, 2.6, 15], "600 K": [0.027, 0.26, 2.4, 15], "900 K": [0.024, 0.24, 2.3, 14]}}, "undoped_seebeck_coefficient_microvolt_per_K": {"600 K": 87, "900 K": 28}, "undoped_seebeck_coefficient_with_scattering_by_density_of_states_microvolt_per_K": {"600 K": 339, "900 K": 134}, "undoped_seebeck_coefficient_by_axis_microvolt_per_K": {"a": {"600 K": -82, "900 K": -129}, "b": {"600 K": 11, "900 K": 18}, "c": {"600 K": 461, "900 K": 335}}, "undoped_conductivity_over_relaxation_time_1e18_per_ohm_m_s": {"600 K": 7.7e-05, "900 K": 0.0049}, "undoped_conductivity_over_relaxation_time_by_axis_1e18_per_ohm_m_s": {"a": {"600 K": 0.00012, "900 K": 0.0076}, "b": {"600 K": 4.8e-05, "900 K": 0.0032}, "c": {"600 K": 6.4e-05, "900 K": 0.004}}, "undoped_carriers_of_each_sign_per_cm3": {"600 K": 690000000000000.0, "900 K": 4.9e+16}, "fermi_level_above_the_conduction_band_bottom_eV": {"300 K": [-0.06, 0.0, 0.12, 0.49], "600 K": [-0.18, -0.06, 0.1, 0.48], "900 K": [-0.33, -0.14, 0.07, 0.47]}, "conductivity_mass_in_electron_masses": {"300 K": [0.54, 0.54, 0.56, 0.72], "600 K": [0.56, 0.56, 0.58, 0.74], "900 K": [0.58, 0.58, 0.6, 0.76]}, "seebeck_mass_in_electron_masses": {"300 K": [0.62, 0.62, 0.63, 0.73], "600 K": [0.63, 0.63, 0.64, 0.71], "900 K": [0.64, 0.64, 0.65, 0.69]}, "highest_power_factor_over_relaxation_time_1e10_W_per_m_K2_s": {"300 K": 3.8, "600 K": 11, "900 K": 19}, "doping_at_that_power_factor_per_cm3": {"300 K": 4e+19, "600 K": 1e+20, "900 K": 2e+20}, "seebeck_coefficient_at_that_power_factor_microvolt_per_K": {"300 K": -131, "600 K": -130, "900 K": -133}, "gap_of_these_bands_eV": 1.09}, "structure": {"cell": {"a": 4.505, "b": 14.955, "c": 11.417}, "sites": [["Ag", "4c", 0, 0.4683, 0.25], ["Ba", "4c", 0, 0.7551, 0.25], ["Y", "4a", 0, 0, 0], ["Te", "4c", 0, 0.0797, 0.25], ["Te", "8f", 0, 0.3608, 0.0509]], "relaxed_in": "r²SCAN+rVV10", "starting_structure": "a measured one from the Crystallography Open Database"}, "ground_state": {"method": "r²SCAN+rVV10", "program": "dft", "energy_above_hull_meV_per_atom": 0, "magnetic_order": "none"}, "notes_on_the_results": {"notes": ["The bands are r²SCAN's, corrected by a fit to HSE06's own levels at 36 k-points. Near the edges the fit misses a point that is left out of it by about 2 meV, on average.", "The bands have a gap of 1.09 eV, against a gap of 0.82 eV in r²SCAN with spin–orbit coupling.", "Within 0.3 eV of their bottom, the conduction bands have minima at the zone-boundary point k = (0, 1, 0) (one valley). Here k is in the reciprocal axes of the conventional cell. Valleys with a barrier of under 15 meV between them count as one. Where two bands cross, the interpolation can make the crossing look like a valley.", "The sums count the calculated bands' states within 1.2 eV of the band edges, with BoltzTraP2's limit on the Fermi function's argument (fd._FD_XMAX) set to 60. For the second set, our script finds the mean squared velocity at each energy in bins of 0.005 meV, on up to eight randomly shifted k-meshes.", "BoltzTraP2 interpolated the bands from 303 k-points that symmetry leaves distinct, and misses further points near the edges by about 1 meV. The crystal's lattice planes lie up to 11.4 Å apart, so each k-point near a band edge was put on a line of 12 across the zone, at right angles to those planes. As a check, the sums were repeated with lines of half as many, and with a Fourier series that is smoother from one line to the next, each time with other random shifts. That changes the given tables of Seebeck coefficients and conductivities by 3% or less, with a coefficient's size taken as at least 86 μV/K and at most 500.", "The undoped values hang on the gap, and the coefficient above all on the assumption that electrons and holes have the same relaxation time. At 600 and 900 K they hold only for a perfect crystal, since a real one's defects can outnumber so few carriers. At 300 K so few carriers cross the gap that they aren't given."]}, "run_times": {"this_property": ["r²SCAN single point, 2 runs (12 atoms): 11 s (24 k-points) and 41 s (120 k-points) on 4 vCPUs.", "r²SCAN single point with band energies (12 atoms, 24 k-points, bands at 49 k-points): 8 s on 16 vCPUs (AMD EPYC).", "r²SCAN single point with band energies (12 atoms, 24 k-points, bands at 8 k-points): 25 s on 4 vCPUs (Intel Xeon).", "r²SCAN+SOC single point with band energies, 6 runs (12 atoms, 24 k-points): from 18 s (bands at 6 k-points) to 94 s (bands at 80 k-points) on 16 vCPUs, summing to 6.2 min.", "Gaussian-process model of a hybrid's correction to the bands, 3 runs: 2 s each on 4 vCPUs (AMD EPYC), summing to 6 s.", "HSE06+SOC single point with band energies, 3 runs (12 atoms, 12 k-points, light settings): from 2.1 min (bands at 9 k-points) to 2.8 min (bands at 12 k-points) on 32 vCPUs (AMD EPYC), summing to 7.0 min.", "BoltzTraP2, band interpolation and Boltzmann transport, 3 runs (12 atoms, 7 bands): from 5 s to 8 s (both of those: 303 irreducible k-points) on 4 vCPUs (AMD EPYC), summing to 19 s.", "BoltzTraP2, band interpolation and search for valleys (12 atoms, 7 bands, 149 irreducible k-points): 2 s on 4 vCPUs (AMD EPYC).", "Together these used 5.6 vCPU-hours."]}}